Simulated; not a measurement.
{"case": "S in place of Si at the interface of TiSi(001) on Si(111)", "method": "The results below are calculated by density functional theory, and not measured. Each follows the name of its functional. The learned potential PET-MAD relaxed 236 starting structures. From its lowest, undistorted sites, forms found in other regions and displacements of the best, r²SCAN in our DFT code (PAW, 500 eV, Gaussian smearing of 0.1 eV) relaxed 18 to 0.02 eV/Å on a shifted 3×3 k-mesh, and gave the listed sites' values on 6×6. The slab has a dipole correction. Its two ends are held, at the distance that PET-MAD's relaxation or else the clean cell gave, unless r²SCAN's stress across it was over 0.3 GPa and so reset that. HSE06, also in our DFT code, ran on the whole cell at r²SCAN's structures. Its value is its difference from r²SCAN on 4×4, added to r²SCAN's. Taking that on 3×3 instead moves the energies and shifts that are given by up to 0.02 eV. For 4 of HSE06's sites our DFT code warned that a state with a gap or unpaired electrons might lie lower, which wasn't pursued. Band edges are the bulk crystal's in the same functional, placed in the cell by the potential at its atoms. For the lower density, only each region's lowest site, and any undistorted rival of a distorted one, were relaxed again by r²SCAN in a wider cell, with spin where they had it and values on 3×3. The meshes leave a change of under about 0.03 eV between the densities unresolved. A site has spin only where a moment is given. Nothing has spin–orbit coupling.", "check_against_measurements": "This method failed its check against measurements: r²SCAN missed 14 segregation and partition energies at silicides and germanides by 0.46 eV (root mean square), against 0.28 eV for guessing zero, though nearly all of those rest on one study each and about half weren't at equilibrium. Its shifts at the lowest site missed 22 measured changes in the effective barrier, mostly at unknown densities of dopant, by 0.26 eV, against 0.29 eV for guessing no change, and had the right sign for only 11 of the 15 that were 0.1 eV or more. No measurement tested the segregation energy from the semiconductor's interior, which site is lowest, the barriers themselves, or any value in HSE06 or at the lower density.", "numerical_checks": "In 24 cases at contacts, r²SCAN single points in VASP came within 0.08 eV of our DFT code's for one segregation energy each and any shift, and a finer k-mesh moved those by up to 0.04 eV. A longer search found no lower site for that energy but for a form of Se in Si that only a dense sheet can take. A slab thinner by a fifth moved four dopants' energies at one contact by up to 0.07 eV from the semiconductor's interior and 0.13 eV from the metal's.", "limits": "This is one ordered interface at 0 K, with one dopant atom in each cell. It has no steps, dislocations, vacancies, clusters or second phases, which can dominate a real sample, and nothing tests whether so much of the dopant would dissolve.", "interface": "Calculated figures here are r²SCAN's, unless another method is named. TiSi (FeB type, space group Pnma, with a = 6.51, b = 3.63 and c = 4.99 Å before straining) is laid with its (001) face on Si(111), and its [0 1 0] direction along the semiconductor's [1 0 −1]. The semiconductor has r²SCAN's own lattice, and the contact is strained to fit it, by +6.0% along that direction and +2.5% across it. That leaves it under a mean tension of 7.7 GPa, which a relaxed film lacks. That stress lowers a dopant's energy inside the contact by about 0.24 eV for each 5 Å³ that it adds, and does the opposite for one that shrinks the crystal. This orientation was picked because it fits a small cell, and needn't be the one in which a real film grows. The Si ends in a plane of 4 Si. The next plane has 2 Ti and 2 Si, and the one over it 2 Ti and 2 Si. The bonds from the semiconductor to the contact, up to 1.2 times the sum of the covalent radii, are 10 Si–Ti of 2.65 to 2.97 Å and 2 Si–Si of 2.34 Å. The slab has 29 Å of the semiconductor under 16 Å of the contact. The contact's far face is held on the strained crystal's sites, and is bare. Hydrogen closes every bond of the semiconductor's far face. The learned potential PET-MAD searched over where each crystal ends and how the two lie, with single atoms of Ti and Si added or removed, and r²SCAN relaxed 4 of its lowest structures. The lowest of those was taken. Short anneals with that potential then found no lower arrangement of the same atoms. The search may have missed a lower structure, and kept only abrupt ones, so any mixing or further reaction of the two crystals is left out. The structure wasn't compared with a measured one.", "definitions": "The segregation energy is that of the cell with S on the lowest site found at the interface, less that with it on the lowest found in one side's interior, both in place of Si. It is negative where the dopant prefers the interface, which reaches from about 4.4 Å under the boundary to 3.8 Å over it. The boundary is the height at which Si, below, meets TiSi. The energies in sites count from that lowest site at the interface. Every cell is neutral and has one dopant, so in an interior too the dopants form a sheet. Its carriers can pass to the other side, 1 to 2 nm away, so that reference isn't a bulk crystal's at a set Fermi level. The shift is the doped cell's barrier for electrons less the clean cell's, from the electrostatic potential at the deep atoms of each side, so that it includes any band bending in the first 1 to 2 nm. The barrier for holes changes by as much the other way. A barrier lies between the Fermi level and a band edge of bulk Si, and is negative where the Fermi level is in that band. S was also tried in place of Ti or as an interstitial, with DFT only where the potential put that near the lowest. Sites that replace different atoms are compared at the chemical potentials that the crystals Si and TiSi set.", "warnings": ["In r²SCAN the fit leaves TiSi under a mean tension of 7.7 GPa, which can move a misfitting dopant's energy there by tenths of an eV from a relaxed film's.", "Some of these results are doubtful; see the notes after them."], "dopant_density_in_1e14_per_cm2": 1.95, "segregation_energy_eV": {"from the interior of Si": {"r2SCAN": null, "HSE06": null}, "from the interior of TiSi": {"r2SCAN": -1.21, "HSE06": -1.09}}, "electron_barrier_shift_eV": {"r2SCAN": -0.1, "HSE06": -0.12}, "lowest_site_at_the_interface": {"relaxed_in": "r2SCAN", "place": "the first atomic layer of TiSi", "sort": "in place of Si", "height_over_the_boundary_A": 1.2, "neighbours": "5 Ti at 2.35 to 2.60 Å and 1 Si at 2.50 Å", "replaces_atom": 90}, "partition_energy_eV": {"inside TiSi less inside Si": {"r2SCAN": null, "HSE06": null}}, "barriers_eV": {"r2SCAN": {"clean": {"for electrons": 0.24, "for holes": 0.53}, "doped": {"for electrons": 0.14, "for holes": 0.63}}, "HSE06": {"clean": {"for electrons": 0.35, "for holes": 0.8}, "doped": {"for electrons": 0.23, "for holes": 0.92}}}, "at_a_lower_density_in_r2SCAN": {"dopant_density_in_1e14_per_cm2": 0.49, "segregation_energy_eV": {"from the interior of Si": -2.59, "from the interior of TiSi": -1.12}, "electron_barrier_shift_eV": -0.03, "neighbours_at_the_interface": "5 Ti at 2.34 to 2.61 Å and 1 Si at 2.52 Å"}, "sites": [{"relaxed_in": "r2SCAN", "place": "the interior of Si", "sort": "in place of Si", "height_over_the_boundary_A": -14.5, "neighbours": "2 Si at 2.18 to 2.21 Å", "replaces_atom": 36, "an_atom_beside_it_bonds_to_one_beside_its_copy_in_the_next_cell": true, "largest_move_of_another_atom_A": 0.8, "counts_as_the_interface": false, "energy_eV": {"r2SCAN": 1.94, "HSE06": 1.69}, "raises_the_upper_ends_levels_against_the_lowers_by_eV": {"r2SCAN": 0.18}}, {"relaxed_in": "r2SCAN", "place": "the sixth atomic layer of Si", "sort": "in place of Si", "height_over_the_boundary_A": -8.2, "neighbours": "2 Si at 2.18 to 2.20 Å", "replaces_atom": 40, "an_atom_beside_it_bonds_to_one_beside_its_copy_in_the_next_cell": true, "largest_move_of_another_atom_A": 0.8, "counts_as_the_interface": false, "energy_eV": {"r2SCAN": 1.88}, "raises_the_upper_ends_levels_against_the_lowers_by_eV": {"r2SCAN": 0.21}}, {"relaxed_in": "r2SCAN", "place": "the third atomic layer of Si", "sort": "in place of Si", "height_over_the_boundary_A": -4.3, "neighbours": "3 Si at 2.34 to 2.39 Å", "replaces_atom": 74, "largest_move_of_another_atom_A": 0.8, "counts_as_the_interface": true, "energy_eV": {"r2SCAN": 1.93, "HSE06": 1.87}, "electron_barrier_shift_eV": {"r2SCAN": -0.25, "HSE06": -0.34}}, {"relaxed_in": "r2SCAN", "place": "the second atomic layer of Si", "sort": "in place of Si", "height_over_the_boundary_A": -2.0, "neighbours": "2 Si at 2.18 to 2.23 Å", "replaces_atom": 75, "counts_as_the_interface": true, "energy_eV": {"r2SCAN": 1.58}, "electron_barrier_shift_eV": {"r2SCAN": -0.25}}, {"relaxed_in": "r2SCAN", "place": "the first atomic layer of Si", "sort": "in place of Si", "height_over_the_boundary_A": -0.9, "neighbours": "1 Si at 2.16 Å and 2 Ti at 2.57 Å", "replaces_atom": 72, "an_atom_beside_it_bonds_to_one_beside_its_copy_in_the_next_cell": true, "largest_move_of_another_atom_A": 0.7, "counts_as_the_interface": true, "energy_eV": {"r2SCAN": 0.78}, "electron_barrier_shift_eV": {"r2SCAN": null}}, {"relaxed_in": "r2SCAN", "place": "the first atomic layer of TiSi", "sort": "in place of Si", "height_over_the_boundary_A": 1.2, "neighbours": "5 Ti at 2.35 to 2.60 Å and 1 Si at 2.50 Å", "replaces_atom": 90, "counts_as_the_interface": true, "energy_eV": {"r2SCAN": 0.0, "HSE06": 0.0}, "electron_barrier_shift_eV": {"r2SCAN": -0.1, "HSE06": -0.12}}, {"relaxed_in": "r2SCAN", "place": "the interior of TiSi", "sort": "in place of Si", "height_over_the_boundary_A": 9.1, "neighbours": "7 Ti at 2.44 to 2.84 Å and 2 Si at 2.66 to 2.69 Å", "replaces_atom": 110, "counts_as_the_interface": false, "energy_eV": {"r2SCAN": 1.21, "HSE06": 1.09}}], "change_in_an_electrons_potential_energy": {"about": "In r²SCAN, with the dopant on that lowest site: the median over the other atoms in slices of 4 Å, against the deep atoms of Si.", "height_over_the_boundary_A": [-30, -27, -22, -18, -14, -10, -5, -1, 2, 6, 10, 14, 17], "eV": [0.0, 0.0, 0.0, 0.0, 0.0, 0.0, 0.0, 0.02, 0.03, 0.09, 0.1, 0.11, 0.11]}, "why_null": ["For r²SCAN's segregation energy from Si, HSE06's segregation energy from Si, r²SCAN's partition energy, HSE06's partition energy and a shift in sites: a site's form may exist only in a dense sheet, and no wider cell bore it out."], "structures": {"about": "Cartesian positions in Å, both relaxed in r²SCAN. The doped one has the lowest site at the interface, and began from PET-MAD's relaxed structure. Atoms count from 1.", "cell": [[7.6993, 0.0, 0.0], [-3.8496, 6.6678, 0.0], [0.0, 0.0, 61.125]], "boundary_z": 38.04, "held_atoms": [1, 2, 8, 9, 15, 16, 22, 23, 29, 30, 31, 32, 119, 120, 121, 122, 137, 138, 139, 140], "clean": ["Si -1.911 3.332 7.995", "Si 0.014 4.444 8.755", "Si 0.013 4.444 11.110", "Si 1.937 5.555 11.896", "Si 1.936 5.555 14.253", "Si -3.839 6.666 15.039", "Si -3.840 6.666 17.397", "Si -3.835 6.666 7.995", "Si 1.939 1.110 8.755", "Si 1.938 1.110 11.110", "Si 3.862 2.221 11.897", "Si 3.861 2.221 14.253", "Si -1.914 3.333 15.040", "Si -1.915 3.333 17.397", "Si 1.939 3.333 7.995", "Si 3.864 4.444 8.755", "Si 3.862 4.443 11.110", "Si -1.913 5.555 11.896", "Si -1.914 5.555 14.253", "Si 0.011 6.666 15.040", "Si 0.010 6.666 17.397", "Si 0.014 6.666 7.995", "Si 5.788 1.110 8.754", "Si 5.787 1.110 11.109", "Si 0.012 2.221 11.896", "Si 0.011 2.221 14.253", "Si 1.935 3.333 15.039", "Si 1.934 3.333 17.397", "H -1.911 3.333 6.500", "H -3.835 6.666 6.500", "H 1.939 3.333 6.500", "H 0.014 6.666 6.500", "Si 1.934 1.110 18.183", "Si 1.933 1.110 20.540", "Si 3.857 2.221 21.327", "Si 3.856 2.220 23.685", "Si -1.919 3.334 24.468", "Si -1.919 3.334 26.824", "Si 0.005 4.440 27.617", "Si 0.004 4.436 29.976", "Si 1.928 5.563 30.738", "Si 0.009 4.444 18.184", "Si 0.008 4.444 20.542", "Si 1.932 5.556 21.327", "Si 1.931 5.556 23.684", "Si -3.844 6.666 24.474", "Si -3.844 6.665 26.832", "Si 1.929 1.114 27.612", "Si 1.929 1.118 29.968", "Si 3.854 2.213 30.777", "Si 5.783 1.110 18.183", "Si 5.782 1.110 20.540", "Si 0.007 2.221 21.327", "Si 0.006 2.220 23.685", "Si 1.931 3.334 24.468", "Si 1.930 3.334 26.824", "Si 3.854 4.440 27.617", "Si 3.854 4.436 29.976", "Si -1.921 5.563 30.738", "Si 3.859 4.444 18.184", "Si 3.858 4.444 20.541", "Si -1.917 5.556 21.327", "Si -1.918 5.556 23.684", "Si 0.006 6.666 24.474", "Si 0.005 6.665 26.832", "Si 5.779 1.114 27.612", "Si 5.779 1.118 29.968", "Si 0.004 2.213 30.777", "Si 1.928 5.552 33.089", "Si 3.853 6.650 33.889", "Si 3.854 6.508 36.248", "Si 1.929 1.112 36.905", "Si 3.853 2.230 33.144", "Si -1.921 3.356 33.908", "Si -1.919 3.413 36.254", "Si 0.005 4.318 37.330", "Si -1.921 5.552 33.089", "Si 0.003 6.650 33.889", "Si 0.005 6.508 36.248", "Si 5.778 1.112 36.905", "Si 0.004 2.230 33.144", "Si 1.928 3.356 33.908", "Si 1.931 3.412 36.254", "Si 3.854 4.318 37.329", "Ti 3.850 0.191 38.874", "Ti 1.938 0.978 41.368", "Ti 1.942 4.368 42.406", "Ti 3.853 3.527 39.925", "Si 0.012 5.848 41.343", "Si 1.928 2.022 39.066", "Si 1.931 5.351 39.881", "Si 3.861 2.545 42.335", "Ti 3.857 0.167 43.737", "Si 1.935 2.013 43.801", "Ti 0.000 0.191 38.874", "Ti 5.788 0.978 41.368", "Ti -1.908 4.368 42.406", "Ti 0.004 3.527 39.925", "Si 3.862 5.848 41.343", "Si 5.778 2.022 39.066", "Si -1.918 5.351 39.881", "Si 0.011 2.545 42.335", "Ti 0.007 0.167 43.737", "Si 5.784 2.013 43.801", "Ti 1.942 1.039 46.177", "Ti 1.941 4.378 47.307", "Ti 3.857 3.505 44.856", "Si 0.013 5.871 46.235", "Si 1.935 5.334 44.803", "Si 3.862 2.540 47.241", "Ti 3.855 0.166 48.613", "Ti 1.939 1.039 51.080", "Ti 1.932 4.351 52.161", "Ti 3.854 3.508 49.744", "Si 0.008 5.880 51.119", "Si 1.933 2.002 48.684", "Si 1.932 5.345 49.681", "Si 3.856 2.541 52.131", "Ti 3.848 0.161 53.492", "Ti 3.848 3.495 54.625", "Si 1.923 2.001 53.554", "Si 1.923 5.335 54.562", "Ti 5.791 1.040 46.176", "Ti -1.909 4.378 47.307", "Ti 0.008 3.505 44.856", "Si 3.863 5.871 46.235", "Si -1.915 5.334 44.803", "Si 0.012 2.540 47.241", "Ti 0.005 0.166 48.613", "Ti 5.789 1.039 51.080", "Ti -1.917 4.351 52.161", "Ti 0.005 3.508 49.744", "Si 3.858 5.880 51.119", "Si 5.782 2.002 48.684", "Si -1.917 5.345 49.681", "Si 0.007 2.541 52.131", "Ti -0.002 0.161 53.492", "Ti -0.002 3.495 54.625", "Si 5.773 2.001 53.554", "Si -1.926 5.335 54.562"], "doped": ["Si -1.911 3.332 8.026", "Si 0.014 4.444 8.786", "Si 0.014 4.440 11.140", "Si 1.938 5.551 11.926", "Si 1.938 5.548 14.282", "Si -3.837 6.659 15.067", "Si -3.837 6.656 17.424", "Si -3.835 6.666 8.027", "Si 1.939 1.110 8.786", "Si 1.939 1.106 11.140", "Si 3.863 2.217 11.926", "Si 3.863 2.214 14.282", "Si -1.912 3.326 15.067", "Si -1.912 3.323 17.423", "Si 1.939 3.333 8.027", "Si 3.864 4.444 8.787", "Si 3.864 4.440 11.141", "Si -1.911 5.551 11.926", "Si -1.911 5.548 14.282", "Si 0.013 6.659 15.067", "Si 0.013 6.656 17.424", "Si 0.014 6.666 8.026", "Si 5.788 1.110 8.786", "Si 5.788 1.106 11.140", "Si 0.014 2.217 11.926", "Si 0.013 2.214 14.282", "Si 1.938 3.326 15.067", "Si 1.937 3.323 17.424", "H -1.911 3.333 6.532", "H -3.835 6.666 6.532", "H 1.939 3.333 6.532", "H 0.014 6.666 6.531", "Si 1.937 1.100 18.209", "Si 1.937 1.097 20.565", "Si 3.861 2.207 21.351", "Si 3.861 2.205 23.707", "Si -1.914 3.317 24.491", "Si -1.914 3.314 26.847", "Si 0.011 4.422 27.635", "Si 0.010 4.416 29.992", "Si 1.934 5.536 30.761", "Si 0.012 4.434 18.209", "Si 0.012 4.431 20.566", "Si 1.936 5.543 21.350", "Si 1.936 5.540 23.706", "Si -3.839 6.650 24.495", "Si -3.840 6.647 26.852", "Si 1.935 1.096 27.629", "Si 1.935 1.097 29.983", "Si 3.857 2.194 30.792", "Si 5.787 1.100 18.208", "Si 5.786 1.097 20.564", "Si 0.011 2.207 21.351", "Si 0.011 2.205 23.707", "Si 1.936 3.318 24.489", "Si 1.936 3.316 26.844", "Si 3.860 4.422 27.635", "Si 3.860 4.416 29.993", "Si -1.915 5.544 30.753", "Si 3.862 4.433 18.209", "Si 3.862 4.431 20.566", "Si -1.913 5.542 21.351", "Si -1.914 5.540 23.708", "Si 0.011 6.650 24.495", "Si 0.011 6.647 26.852", "Si 5.785 1.094 27.637", "Si 5.784 1.094 29.994", "Si 0.012 2.194 30.792", "Si 1.934 5.525 33.114", "Si 3.859 6.633 33.899", "Si 3.850 6.494 36.253", "Si 1.937 1.057 36.903", "Si 3.856 2.212 33.157", "Si -1.916 3.337 33.907", "Si -1.915 3.385 36.245", "Si -0.012 4.317 37.318", "Si -1.914 5.537 33.103", "Si 0.010 6.635 33.900", "Si 0.025 6.495 36.255", "Si 5.786 1.099 36.929", "Si 0.012 2.211 33.156", "Si 1.933 3.327 33.944", "Si 1.933 3.374 36.293", "Si 3.879 4.317 37.315", "Ti 3.765 0.176 38.880", "Ti 1.945 0.971 41.342", "Ti 1.942 4.395 42.414", "Ti 3.785 3.521 39.906", "Si 0.005 5.847 41.340", "S 1.937 1.987 39.223", "Si 1.935 5.422 39.889", "Si 3.864 2.544 42.335", "Ti 3.862 0.160 43.738", "Si 1.936 2.003 43.801", "Ti 0.101 0.174 38.875", "Ti 5.793 0.980 41.382", "Ti -1.905 4.364 42.421", "Ti 0.086 3.517 39.909", "Si 3.876 5.847 41.340", "Si 5.788 2.013 39.085", "Si -1.916 5.262 39.899", "Si 0.014 2.541 42.336", "Ti 0.002 0.160 43.736", "Si 5.784 2.010 43.808", "Ti 1.942 1.040 46.179", "Ti 1.940 4.375 47.310", "Ti 3.852 3.499 44.855", "Si 0.012 5.867 46.238", "Si 1.935 5.336 44.808", "Si 3.861 2.537 47.244", "Ti 3.854 0.164 48.615", "Ti 1.939 1.037 51.083", "Ti 1.932 4.350 52.162", "Ti 3.853 3.507 49.746", "Si 0.007 5.878 51.120", "Si 1.931 2.000 48.686", "Si 1.931 5.345 49.682", "Si 3.856 2.540 52.132", "Ti 3.848 0.161 53.492", "Ti 3.848 3.495 54.625", "Si 1.923 2.001 53.555", "Si 1.923 5.335 54.562", "Ti 5.790 1.041 46.177", "Ti -1.909 4.376 47.311", "Ti 0.013 3.500 44.855", "Si 3.863 5.867 46.238", "Si -1.915 5.333 44.806", "Si 0.012 2.537 47.242", "Ti 0.006 0.164 48.615", "Ti 5.788 1.038 51.081", "Ti -1.918 4.349 52.162", "Ti 0.003 3.507 49.745", "Si 3.857 5.878 51.120", "Si 5.782 2.000 48.685", "Si -1.918 5.345 49.682", "Si 0.007 2.541 52.132", "Ti -0.002 0.161 53.492", "Ti -0.002 3.495 54.625", "Si 5.773 2.001 53.555", "Si -1.926 5.335 54.562"]}, "notes_on_the_results": {"warnings": ["On some of the other sites r²SCAN's Fermi level reaches a band edge, which limits their shifts.", "On one or more of the main sites, an atom beside S bonds to one beside its copy in the next cell. A lone dopant may not be able to take that form, so any values at the lower density are the better guide."]}, "run_times": ["r²SCAN relaxation in our DFT code, 23 runs (140 to 141 atoms): 146 to 440 s each on 16 vCPUs (AMD EPYC).", "search of the dopant's sites with the learned potential PET-MAD (140 atoms): 426 s on 16 vCPUs (AMD EPYC).", "r²SCAN single point in our DFT code, 22 runs (2 to 140 atoms): 3 to 701 s each on 16 vCPUs (AMD EPYC, Intel Xeon).", "HSE06 single point in our DFT code, 10 runs (140 atoms): 188 to 363 s each on 32 vCPUs (AMD EPYC).", "r²SCAN relaxation in our DFT code, 4 runs (560 atoms): 638 to 1,357 s each on 60 vCPUs (AMD EPYC, Intel Xeon).", "r²SCAN single point in our DFT code, 4 runs (560 atoms): 340 to 1,228 s each on 60 vCPUs (AMD EPYC, Intel Xeon).", "r²SCAN band edges of a bulk crystal in our DFT code, 2 runs (2 atoms): 5 s each on 16 vCPUs (AMD EPYC).", "HSE06 band edges of a bulk crystal in our DFT code (2 atoms): 7 s on 16 vCPUs (AMD EPYC)."]}